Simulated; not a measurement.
{"formula": "CoSb3", "space_group": "Im-3", "property": "the electronic and static permittivities, Born charges and optical vibrations at Γ", "method": {"name": "the dielectric response, starting from the crystal as relaxed in B3LYP", "program": "our DFT code", "as_run": ["Our DFT code calculated the response to a field and the vibrations at Γ by perturbation theory in B3LYP, for the relaxed crystal. The force constants come from a coarser k-mesh than usual, and are corrected by the change that r²SCAN shows between the two."], "in_general": "Perturbation theory gives the electronic permittivity and, except in most magnets, the Born charges. Where it can't take the ground state's functional, another stands in. Harmonic vibrations give the ions' part. Against measurements, r²SCAN's electronic permittivity was typically 5% off (HSE06's 2%), at worst 31% high or 66% low, and the top frequency 3%. Across 120 crystals, r²SCAN's static permittivity was typically 4% off below 20, and 21% above. Our DFT code gives the electrons' response and force constants. A repeat uses VASP. Our own scripts take slopes where runs give only forces or Berry phases, impose symmetry and sum rules, find the modes, and apply Gonze and Lee's formulas."}, "notes": ["Our DFT code calculated the response to a field and the vibrations at Γ by perturbation theory in B3LYP, for the relaxed crystal. The force constants come from a coarser k-mesh than usual, and are corrected by the change that r²SCAN shows between the two."], "caution": "Some of these results are doubtful; see the notes after them.", "values": {"electronic_permittivity": null, "static_permittivity": null, "refractive_index": null, "birefringence": null, "lowest_optical_vibration_at_Γ_in_cm⁻¹": null, "highest_vibration_at_Γ_without_the_longitudinal_shift_in_cm⁻¹": null, "highest_vibration_at_Γ_with_the_longitudinal_shift_in_cm⁻¹": null}, "structure": {"cell": {"a": 9.187}, "sites": [["Co", "8c", 0.25, 0.25, 0.25], ["Sb", "24g", 0, 0.1569, 0.3355]], "relaxed_in": "B3LYP", "starting_structure": "a measured one from the Crystallography Open Database"}, "notes_on_the_results": {"notes": ["This tool's values are printed only as calculated, and are too unsure to count as results. The response to a field didn't converge with the k-points of our usual mesh, and no finer one was run.", "Electronic permittivity ε∞, with the ions held: 20.84. Well below the gap and above the vibrations, the mean gives a refractive index of 4.565.", "Born charges in e, as means over directions: Co −4.49 (principal values −4.74, −4.74 and −3.98), Sb +1.50 (principal values +0.59, +1.46 and +2.44).", "Static permittivity, with the ions free and the cell held: 25.9. Of the 5.02 that the ions add to the mean, 1.81 comes from the vibration at 231 cm⁻¹ (kinetic energy 87% Co and 13% Sb), 1.57 from that at 117 cm⁻¹ (92% Sb) and 1.13 from that at 254 cm⁻¹ (85% Co and 15% Sb). The polar vibrations' mean frequency, weighted by what each adds and taken over inverse squares, is 166 cm⁻¹.", "Optical vibrations at Γ, without the longitudinal shift, run from 82 to 254 cm⁻¹, and number 45. The lowest one's kinetic energy is 99% Sb, and the highest one's 85% Co and 15% Sb. With the field that a long polar wave brings, the highest frequency in any direction is 264 cm⁻¹."], "on_the_method": {"caveats": ["This tool's values are printed only as calculated, and are too unsure to count as results."]}}, "run_times": {"this_calculation": ["Our DFT code, B3LYP DFPT Γ-point phonons with their ground state (16 atoms, 3×3×3 k-mesh): 24 min on 32 vCPUs (Intel Xeon).", "Our DFT code, r²SCAN DFPT Γ-point phonons with their ground state, 2 runs (16 atoms): 2.4 min (3×3×3 k-mesh) and 16 min (5×5×5 k-mesh) on 16 vCPUs.", "Our DFT code, B3LYP single point (16 atoms, 3×3×3 k-mesh): 49 s on 16 vCPUs (AMD EPYC).", "Our DFT code, B3LYP DFPT permittivity and Born charges with their ground state (16 atoms, 3×3×3 k-mesh): 1.9 min on 32 vCPUs (AMD EPYC).", "Together these used 19 vCPU-hours."]}}